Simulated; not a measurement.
{"formula": "Mg3Sn(CO3)4", "space_group": "R32", "property": "infrared spectrum", "method": {"name": "r²SCAN, from the harmonic vibrations at Γ and the Born charges", "program": "dft", "known_error": "In our tests of r²SCAN on 200 measured infrared and Raman lines of 41 crystals, half of the frequencies were within 1.6% and nine in ten within 7%, soft ones worst, but no intensity was compared with a measurement."}, "notes": ["By symmetry, the optical modes are 7A1, seen in Raman spectra alone; 12A2, seen in infrared spectra alone; and 19E, seen in both Raman and infrared spectra.", "Only a few kinds of bond are examined in naming a mode's motion, so it may also stretch others.", "The lines are at their harmonic, transverse frequencies, and a negative one is imaginary. Stability away from Γ wasn't calculated. Intensities are areas, averaged over directions and for a mole of the formula as it's written. A relative one has the largest as 100, and is null where symmetry forbids the line. Brackets give the direction of the field that is absorbed. Only the main shares of the kinetic energy are given.", "The values leave out spin–orbit coupling.", "The remaining notes are on the crystal's structure and ground state.", "The gap in r²SCAN is typically 20 to 30% too narrow, by our tests.", "With spin–orbit coupling a gap in r²SCAN is usually too narrow, so it needn't be nearer the real one than the gap without."], "caution": "Some of these results are doubtful; see the notes after them.", "structure": {"cell": {"a": 9.58, "c": 7.885}, "sites": [["Mg", "9d", 0.5465, 0, 0], ["Sn", "3a", 0, 0, 0], ["C", "3b", 0, 0, 0.5], ["C", "9e", 0.4536, 0, 0.5], ["O", "9e", 0.5884, 0, 0.5], ["O", "9e", 0.8655, 0, 0.5], ["O", "18f", 0.0113, 0.2122, 0.1902]], "relaxed_in": "r²SCAN", "starting_structure": "a calculated one from the Alexandria database"}, "values": {"infrared_active_lines": 31, "strongest_line_cm-1": null, "as_calculated_for_the_unstable_structure": {"strongest_line_cm-1": 1484, "its_intensity_km_per_mol": 5561, "total_intensity_km_per_mol": 16384, "highest_polar_longitudinal_frequency_cm-1": 1604, "lines": [{"frequency_cm-1": -63, "symmetry": "A2 (∥ c)", "relative_intensity": 4, "raman_active": false, "kinetic_energy": "O 81%"}, {"frequency_cm-1": 58, "symmetry": "A2 (∥ c)", "relative_intensity": 1, "raman_active": false, "kinetic_energy": "Sn 57%, O 32%"}, {"frequency_cm-1": 89, "symmetry": "E (⊥ c)", "relative_intensity": 1, "raman_active": true, "kinetic_energy": "Sn 56%, O 31%"}, {"frequency_cm-1": 138, "symmetry": "E (⊥ c)", "relative_intensity": 4, "raman_active": true, "kinetic_energy": "O 74%", "motion": "shifts CO₃ groups"}, {"frequency_cm-1": 161, "symmetry": "A1", "relative_intensity": null, "raman_active": true, "kinetic_energy": "O 64%, Mg 21%, C 15%", "motion": "shifts CO₃ groups"}, {"frequency_cm-1": 168, "symmetry": "E (⊥ c)", "relative_intensity": 3, "raman_active": true, "kinetic_energy": "O 79%", "motion": "shifts CO₃ groups"}, {"frequency_cm-1": 169, "symmetry": "A2 (∥ c)", "relative_intensity": 0, "raman_active": false, "kinetic_energy": "O 88%", "motion": "turns CO₃ groups"}, {"frequency_cm-1": 177, "symmetry": "E (⊥ c)", "relative_intensity": 1, "raman_active": true, "kinetic_energy": "O 63%, Mg 28%"}, {"frequency_cm-1": 189, "symmetry": "A2 (∥ c)", "relative_intensity": 2, "raman_active": false, "kinetic_energy": "O 72%, Mg 20%"}, {"frequency_cm-1": 208, "symmetry": "A2 (∥ c)", "relative_intensity": 0, "raman_active": false, "kinetic_energy": "O 69%, Mg 30%", "motion": "turns CO₃ groups"}, {"frequency_cm-1": 227, "symmetry": "E (⊥ c)", "relative_intensity": 10, "raman_active": true, "kinetic_energy": "O 81%", "motion": "turns CO₃ groups"}, {"frequency_cm-1": 252, "symmetry": "A2 (∥ c)", "relative_intensity": 2, "raman_active": false, "kinetic_energy": "O 58%, Mg 31%"}, {"frequency_cm-1": 258, "symmetry": "E (⊥ c)", "relative_intensity": 5, "raman_active": true, "kinetic_energy": "O 84%"}, {"frequency_cm-1": 273, "symmetry": "E (⊥ c)", "relative_intensity": 0, "raman_active": true, "kinetic_energy": "O 47%, Mg 47%"}, {"frequency_cm-1": 292, "symmetry": "E (⊥ c)", "relative_intensity": 1, "raman_active": true, "kinetic_energy": "O 87%", "motion": "turns CO₃ groups"}, {"frequency_cm-1": 296, "symmetry": "A1", "relative_intensity": null, "raman_active": true, "kinetic_energy": "O 59%, Mg 41%", "motion": "turns CO₃ groups"}, {"frequency_cm-1": 325, "symmetry": "A2 (∥ c)", "relative_intensity": 3, "raman_active": false, "kinetic_energy": "O 58%, Mg 34%", "motion": "stretches Mg–O"}, {"frequency_cm-1": 340, "symmetry": "E (⊥ c)", "relative_intensity": 15, "raman_active": true, "kinetic_energy": "O 58%, Mg 39%", "motion": "stretches Mg–O"}, {"frequency_cm-1": 372, "symmetry": "E (⊥ c)", "relative_intensity": 5, "raman_active": true, "kinetic_energy": "Mg 55%, O 39%", "motion": "stretches Mg–O"}, {"frequency_cm-1": 373, "symmetry": "A2 (∥ c)", "relative_intensity": 7, "raman_active": false, "kinetic_energy": "Mg 57%, O 37%", "motion": "stretches Mg–O"}, {"frequency_cm-1": 391, "symmetry": "E (⊥ c)", "relative_intensity": 15, "raman_active": true, "kinetic_energy": "Mg 59%, O 38%", "motion": "stretches Mg–O"}, {"frequency_cm-1": 411, "symmetry": "A1", "relative_intensity": null, "raman_active": true, "kinetic_energy": "O 59%, Mg 37%", "motion": "stretches Mg–O"}, {"frequency_cm-1": 687, "symmetry": "E (⊥ c)", "relative_intensity": 0, "raman_active": true, "kinetic_energy": "O 92%", "motion": "bends CO₃ groups"}, {"frequency_cm-1": 700, "symmetry": "A1", "relative_intensity": null, "raman_active": true, "kinetic_energy": "O 92%", "motion": "bends CO₃ groups"}, {"frequency_cm-1": 711, "symmetry": "E (⊥ c)", "relative_intensity": 0, "raman_active": true, "kinetic_energy": "O 91%", "motion": "bends CO₃ groups"}, {"frequency_cm-1": 723, "symmetry": "A2 (∥ c)", "relative_intensity": 0, "raman_active": false, "kinetic_energy": "O 90%", "motion": "bends CO₃ groups"}, {"frequency_cm-1": 735, "symmetry": "E (⊥ c)", "relative_intensity": 2, "raman_active": true, "kinetic_energy": "O 89%", "motion": "bends CO₃ groups"}, {"frequency_cm-1": 841, "symmetry": "A2 (∥ c)", "relative_intensity": 5, "raman_active": false, "kinetic_energy": "C 79%, O 21%", "motion": "bends CO₃ groups"}, {"frequency_cm-1": 854, "symmetry": "E (⊥ c)", "relative_intensity": 0, "raman_active": true, "kinetic_energy": "C 78%, O 22%", "motion": "bends CO₃ groups"}, {"frequency_cm-1": 878, "symmetry": "A2 (∥ c)", "relative_intensity": 2, "raman_active": false, "kinetic_energy": "C 77%, O 23%", "motion": "bends CO₃ groups"}, {"frequency_cm-1": 1102, "symmetry": "A1", "relative_intensity": null, "raman_active": true, "kinetic_energy": "O 100%", "motion": "stretches C–O symmetrically"}, {"frequency_cm-1": 1118, "symmetry": "E (⊥ c)", "relative_intensity": 1, "raman_active": true, "kinetic_energy": "O 99%", "motion": "stretches C–O symmetrically"}, {"frequency_cm-1": 1126, "symmetry": "A1", "relative_intensity": null, "raman_active": true, "kinetic_energy": "O 100%", "motion": "stretches C–O symmetrically"}, {"frequency_cm-1": 1433, "symmetry": "E (⊥ c)", "relative_intensity": 91, "raman_active": true, "kinetic_energy": "C 73%, O 27%", "motion": "stretches C–O antisymmetrically"}, {"frequency_cm-1": 1450, "symmetry": "E (⊥ c)", "relative_intensity": 11, "raman_active": true, "kinetic_energy": "C 72%, O 28%", "motion": "stretches C–O antisymmetrically"}, {"frequency_cm-1": 1462, "symmetry": "A2 (∥ c)", "relative_intensity": 0, "raman_active": false, "kinetic_energy": "C 73%, O 27%", "motion": "stretches C–O antisymmetrically"}, {"frequency_cm-1": 1472, "symmetry": "A1", "relative_intensity": null, "raman_active": true, "kinetic_energy": "C 73%, O 27%", "motion": "stretches C–O antisymmetrically"}, {"frequency_cm-1": 1484, "symmetry": "E (⊥ c)", "relative_intensity": 100, "raman_active": true, "kinetic_energy": "C 73%, O 27%", "motion": "stretches C–O antisymmetrically"}]}}, "ground_state": {"method": "r²SCAN", "program": "dft", "energy_above_hull_meV_per_atom": 59, "magnetic_order": "none"}, "notes_on_the_results": {"notes": ["The second strongest line, at 1433 cm⁻¹, is 91% as strong as the strongest, so a small error could make them change places. No line or strength counts as a value, since the structure is unstable.", "The Born charges, as means over directions and each element's atoms, are 2.34 for Mg, 3.53 for Sn, 2.21 for C and −1.61 for O. A line's dipole needn't follow from the mean Born charges, since their principal values run from 0.25 to 3.90 for C and from −2.93 to −0.67 for O.", "An imaginary frequency means that in r²SCAN the crystal would distort along that vibration. Moving the atoms along the vibration at 63i cm⁻¹ would lower the space group to R3."]}, "run_times": {"this_property": ["r²SCAN DFPT Γ-point phonons, permittivity and Born charges with their ground state (20 atoms, 54 k-points, further k-points of its own for the field's response): 23 s on 16 vCPUs (AMD EPYC)."]}}